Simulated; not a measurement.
{"formula": "Mn2Cu3Sb4", "space_group": "P6_3/mmc", "property": "Mössbauer parameters", "of": {"nucleus": "121Sb"}, "method": {"name": "r²SCAN", "program": "dft", "known_error": "In our tests its isomer shifts missed 16 measured ones by 0.5 mm/s on average, and its quadrupole couplings missed 83 measured ones of various elements, three of them Sb's, by 10% in the median."}, "notes": ["The parameters are for atoms at rest. Velocities are for the γ ray of 37.13 keV. The coupling is eQVzz, for the ground level's tabulated quadrupole moment Q of −543 mb (Stone, IAEA, INDC(NDS)-0833, 2021). A site's number counts its element's sites in the structure's order.", "The hyperfine field rests on the calculated magnetic order, leaves out its orbital and dipolar parts, and isn't given as a value. At Sb in Pd₂MnSb it was 15% too large (Phys. Rev. C 13, OSTI 7362589).", "The isomer shift is against InSb, from the density at the nucleus by a straight line that is fitted to the measured shifts of 16 sites. In our tests that line put InSb itself at +0.47 mm/s, and not at zero. How well it ranks similar crystals hasn't been tested.", "Spin–orbit coupling is left out, which can move the gradients at and beside Sb. In our tests it moved some heavy elements' by next to nothing, and Bi's in Bi₂Se₃ by over half.", "The gradients are those of the magnetic state, whose order, uneven filling of the orbitals or slight distortion can give a site a gradient or an asymmetry that the structure's symmetry forbids.", "The remaining notes are on the crystal's structure and ground state.", "r²SCAN can give a metal moments that are too large, or that the real one lacks, and can choose the wrong order."], "structure": {"cell": {"a": 8.548, "c": 5.312}, "sites": [["Mn", "2a", 0, 0, 0], ["Mn", "2c", "1/3", "2/3", 0.25], ["Cu", "6g", 0.5, 0, 0], ["Sb", "2d", "1/3", "2/3", 0.75], ["Sb", "6h", 0.1557, 0.3114, 0.25]], "relaxed_in": "r²SCAN", "starting_structure": "a guess, made by putting other elements into another crystal's structure, and relaxing or resizing it with learned potentials"}, "values": {"sites": {"Sb1": {"isomer_shift_mm_per_s": -0.07, "quadrupole_coupling_mm_per_s": 6.28, "Vzz_1e21_V_per_m2": -14.3, "asymmetry": 0, "Vzz_axis": "along c (towards a neighbouring Mn)", "contact_hyperfine_field_T": null}, "Sb2": {"isomer_shift_mm_per_s": -0.62, "quadrupole_coupling_mm_per_s": 9.64, "Vzz_1e21_V_per_m2": -22.0, "asymmetry": 0.43, "Vzz_axis": "at right angles to c (towards a neighbouring Mn)", "contact_hyperfine_field_T": null}}, "mean_isomer_shift_mm_per_s": -0.48}, "ground_state": {"method": "r²SCAN", "program": "dft", "energy_above_hull_meV_per_atom": 90, "magnetic_order": "ferromagnetic"}, "notes_on_the_results": {"notes": ["At Sb1 the calculation gives a contact hyperfine field of +30.0 T, counted as positive along the crystal's net spin moment.", "At Sb2 the calculation gives a contact hyperfine field of +30.0 T, counted as positive along the crystal's net spin moment.", "By Löwdin's projections, Sb1's valence shell holds 1.75 s and 3.83 p electrons, of which the p orbital along the axis of Vzz holds 1.31 electrons, and the two across it 1.26 each on average; Sb2's valence shell holds 1.75 s and 3.66 p electrons, of which the p orbital along the axis of Vzz holds 1.31 electrons, and the two across it 1.17 each on average. These counts move charge from anions to cations, so they compare only between sites with like neighbours, and to about 0.03 electron. In our tests an imbalance of under 0.2 electron followed the gradient poorly. In a few test crystals an s electron was worth about −19 mm/s of shift, and a p electron +1."]}, "run_times": {"this_property": ["r²SCAN single point with electric field gradients, 2 runs (18 atoms, spin-polarised): 69 s (360 k-points) and 75 s (768 k-points) on 16 vCPUs.", "r²SCAN single point (18 atoms, 360 k-points, spin-polarised): 2.1 min on 16 vCPUs (Intel Xeon).", "Together these used 72 vCPU-minutes."]}}